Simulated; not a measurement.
{"formula": "Hf3Si2", "space_group": "P4/mbm", "property": "relaxed structure and formation energy", "method": {"name": "r²SCAN", "program": "dft", "known_error": "On alloys and other crystals with few anions or none in our tests, it missed measured formation enthalpies by 0.05 eV per atom and volumes by 1.5% on average."}, "notes": ["A learned potential took the relaxation's first steps, and DFT finished it. No distortion of lower symmetry was looked for, except any that an order of spins or orbitals brings, so the crystal may be unstable against one.", "The values with spin–orbit coupling rest on a further run, with no atom moved. All the others leave it out.", "The hull is built from a list of measured and predicted phases of these elements, in the same method. Most of those were relaxed by a learned potential and then loosely by DFT, which in a few left the potential's cell as it was.", "In our tests the cohesive energies of 22 transition metals missed by 0.4 eV per atom on average, and a compound carries its elements' errors in proportion.", "The states at the Fermi level are averaged over about 0.1 eV.", "A label such as Hf1 counts that element's sites, in the structure's order.", "The formation energy is relative to hcp Hf and diamond Si.", "Our list of phases has no other structure of this formula, so none was compared."], "values": {"formation_energy_eV_per_atom": -0.843, "energy_above_hull_meV_per_atom": 0, "cohesive_energy_eV_per_atom": 6.53, "band_gap_eV": 0.0, "states_at_fermi_level_per_eV_per_atom": 0.64, "unenhanced_sommerfeld_coefficient_mJ_per_K2_per_mol_of_atoms": 1.5, "density_g_per_cm3": 10.96, "volume_Å3_per_atom": 17.93, "magnetic_order": "none", "formation_energy_with_spin_orbit_eV_per_atom": -0.846, "band_gap_with_spin_orbit_eV": 0.0, "states_at_fermi_level_with_spin_orbit_per_eV_per_atom": 0.64, "dimensions_of_bonding": 3, "is_polar": false, "nearest_neighbours_Å": {"Si–Si": 2.45, "Hf–Si": 2.72}, "neighbours": {"Hf1": "4 Si at 2.77 Å and 10 Hf (8 at 3.17 and 2 at 3.66 Å)", "Hf2": "6 Si (2 at 2.72 and 4 at 2.79 Å) and 11 Hf (4 at 3.17, 1 at 3.43 and 6 at 3.66 Å)", "Si": "1 Si at 2.45 Å and 8 Hf (2 at 2.72, 2 at 2.77 and 4 at 2.79 Å)"}, "lowest_mixture_of_other_formulas": [{"formula": "Hf5Si4", "space_group": "P4_12_12", "share_of_atoms": 0.6, "formation_energy_eV_per_atom": -0.844, "structure_is_from": "the Materials Project"}, {"formula": "Hf2Si", "space_group": "I4/mcm", "share_of_atoms": 0.4, "formation_energy_eV_per_atom": -0.789, "structure_is_from": "the Materials Project"}], "energy_above_that_mixture_meV_per_atom": -21}, "measured": ["The measured melting point is 2753 K, by optical pyrometry (Brukl, Technical Report AFML-TR-65-2, Part I, Volume XIII, 1968).", "Measured: density 10.92 g/cm³ (U3Si2 type)."], "structure": {"cell": {"a": 7.001, "c": 3.659}, "sites": [["Hf", "2a", 0, 0, 0], ["Hf", "4h", 0.1731, 0.6731, 0.5], ["Si", "4g", 0.3765, 0.8765, 0]], "relaxed_in": "r²SCAN", "before_relaxation": {"source": "a calculated one from the Materials Project", "space_group": "P4/mbm", "cell": {"a": 6.99, "c": 3.663}, "sites": [["Hf", "2a", 0, 0, 0], ["Hf", "4h", 0.1732, 0.6732, 0.5], ["Si", "4g", 0.3764, 0.8764, 0]]}}, "notes_on_the_results": {"notes": ["The relaxed crystal is itself among the listed phases, one from the Materials Project, and the Materials Project or the COD lists a sample in its space group.", "No lower state came from starting with parallel or opposed spins."]}, "run_times": {"relaxation_and_ground_state": ["r²SCAN single point, 10 runs: from 7 s (10 atoms, 180 k-points, light settings) to 2.1 min (20 atoms, 96 k-points, spin-polarised, light settings) on 4 vCPUs, summing to 6.8 min.", "r²SCAN single point, 3 runs (spin-polarised, light settings): from 25 s to 70 s (both of those: 10 atoms, 180 k-points) on 16 vCPUs, summing to 2.5 min.", "r²SCAN relaxation, 2 runs (10 atoms, 216 k-points, spin-polarised, 6 steps): 47 s to 2.0 min each on 16 vCPUs.", "r²SCAN single point with band energies (10 atoms, 252 k-points, bands at 138 k-points): 8 s on 16 vCPUs (AMD EPYC).", "r²SCAN single point with density of states (10 atoms, 108 k-points, 864-point k-mesh for the density of states): 13 s on 4 vCPUs (AMD EPYC 9R45).", "r²SCAN+SOC single point with density of states (10 atoms, 108 k-points, 864-point k-mesh for the density of states): 4.8 min on 4 vCPUs (AMD EPYC 9R45).", "Together these used 2.2 vCPU-hours."]}}